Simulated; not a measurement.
{"formula": "Ni2MnGa", "space_group": "Fm-3m", "property": "the thermal expansion, the Grüneisen parameter, and the volume and bulk modulus when warm", "method": {"name": "quasi-harmonic phonons, starting from the crystal as relaxed in r²SCAN", "program": "The DFT code; the learned potential PET-OMat; the learned potential PET-MAD", "settings": {"functional": "PBEsol", "axes": false}, "run_in": "PBEsol", "in_general": "Phonons at a few wavevectors are calculated with the crystal pulled and pushed, after relaxing it in the chosen functional. Grüneisen's relation gives the expansion, at the volume of 0 K. Further anharmonicity and magnetic disorder are left out. For 50 simple crystals at 300 K, PBEsol and r²SCAN were typically 5–10% off measurement, and one time in ten a quarter off (Adachi, 2009; Corruccini and Gniewek, 1961; others). The DFT code gives the forces and stresses. Our own scripts take the compliance and the phonons by finite differences, and sum over the modes. Learned potentials, on structures that they relaxed, usually guide the choice of wavevectors and swelling."}, "values": {"mean_linear_thermal_expansion_at_300_K_by_PBEsol_in_10⁻⁶/K": null, "mean_linear_thermal_expansion_from_300_to_1000_K_by_PBEsol_in_10⁻⁶/K": null, "mean_Grüneisen_parameter_at_300_K_by_PBEsol": null, "thermal_pressure_coefficient_at_300_K_by_PBEsol_in_MPa/K": null, "Reuss_bulk_modulus_at_300_K_by_PBEsol_in_GPa": null, "heat_capacity_at_constant_pressure_at_300_K_by_PBEsol_in_J/(K·mol_of_atoms)": null, "volume_at_300_K_with_vibrations_by_PBEsol_in_Å³_per_atom": null, "mean_linear_thermal_expansion_at_300_K_in_the_full_quasi-harmonic_approximation_by_PBEsol_in_10⁻⁶/K": null, "share_of_the_positive_part_of_the_expansion_at_300_K_that_modes_with_a_negative_Grüneisen_parameter_cancel_by_PBEsol_in_%": null}, "structure": {"cell": {"a": 5.769}, "sites": [["Ni", "8c", 0.25, 0.25, 0.25], ["Mn", "4a", 0, 0, 0], ["Ga", "4b", 0.5, 0.5, 0.5]], "relaxed_in": "r²SCAN", "starting_structure": "a calculated one from the Materials Project"}, "notes_on_the_results": {"notes": ["Thermal expansion, quasi-harmonic to first order, in the DFT code with PBEsol, after relaxing the crystal again in that method, to 11.64 Å³ per atom. Its largest moment there is 3.19 μB, where r²SCAN gave 3.65. The expansion isn't settled, since in the learned potential PET-OMat, which relaxes the structure in place of DFT, the crystal has an imaginary mode of 19i cm⁻¹ at rest or under a slight strain, and in DFT too a shear, with a strain of up to 15%, lowers its energy, by 11.1 meV per atom with nothing relaxed. In a magnet that may only mean that small shifts of the atoms put the electrons in another state, or in a metal that the functional overstates the moments."]}, "run_times": {"this_calculation": ["PBEsol single point, 2 runs (4 atoms, spin-polarised): 3 s (6×6×6 k-mesh) and 51 s (17×17×17 k-mesh) on 4 vCPUs (Intel Xeon).", "PBEsol relaxation, 2 runs (4 atoms, spin-polarised): 13 s (9×9×9 k-mesh, 5 steps) and 38 s (17×17×17 k-mesh, 4 steps) on 4 vCPUs (Intel Xeon).", "The learned potential PET-OMat, relaxation, and quasi-harmonic phonons in supercells (4-atom unit cell): 39 s on 4 vCPUs (AMD EPYC).", "The learned potential PET-OMat, search for soft phonons and shears in small supercells, with nothing relaxed (4-atom unit cell, 11 irreducible q-points): 26 s on 4 vCPUs (AMD EPYC).", "The learned potential PET-MAD, search for soft phonons and shears in small supercells, with nothing relaxed (4-atom unit cell, 11 irreducible q-points): 37 s on 4 vCPUs (AMD EPYC).", "Together these used 14 vCPU-minutes."]}}